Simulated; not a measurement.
{"title": "Diffusion of Zn through Ta₂C, by Ta vacancies", "series": ["Guests in Ta₂C, on the Ta site", "Zn in conducting carbides, on a metal's site"], "method": "Plane-wave PAW DFT in our DFT code, in a neutral periodic cell of the ideal crystal, of fixed size, at 0 K, with no zero-point energy or spin–orbit coupling. The learned potentials PET-MAD-S 1.6 and PET-OMat-S 1.0 proposed starting structures, and give none of the values. r²SCAN relaxed them with quicker settings: a 2×2×2 k-mesh, a smearing of 0.2 eV, coarser grids, larger cores for a host's late metals, and plane waves that fade out around 390 eV. r²SCAN's energies are single points at those structures, on a 6×6×6 mesh (interpolated from a coarser one) with that cutoff at 390 eV and a search for lower electronic and magnetic states, and are extrapolated from a smearing of 0.1 eV to none. PBEsol, RPBE and optB86b-vdW gave single points on the coarse mesh, with spin only where r²SCAN has moments and with those structures stretched to each one's own lattice, and take r²SCAN's correction for the mesh. Tantalum has 13 valence electrons.", "search": "As the barrier was high, each potential led a search of its own. In the one that is kept, the potential found 24 forms and tried 179 paths between them. Over both, r²SCAN made 33 relaxations, screened the saddles that could matter by single points, and made 13 climbing-image elastic bands, from bent starts. No saddle's vibrations were calculated. The search allows one vacancy, within 5.5 Å of the guest, and at most one host atom on a wrong site, so it leaves out clusters of vacancies. This is diffusion through the perfect lattice, while in a real film grain boundaries are often much faster.", "definitions": "The migration barrier is the highest saddle of the lowest path found on which the guest can travel without end, over the defect's lowest form. The pair has to travel as a whole, so the vacancy must also get round the guest, or leave it and come back. A binding energy is positive where the two attract. The activation energies are the highest saddle over the lone guest on its site, with and without the cost of making the vacancy, and hold at low temperature while few guests are paired. But where a vacancy costs less than the binding energy, most guests on these sites are paired in equilibrium, so the one with equilibrium vacancies counts from the pair, and equals the migration barrier. Clusters aren't allowed for. A guest that prefers another sort of site has to pay that difference too. A removed host atom goes to a reservoir at either of two limits. Each is where the host meets that pure element (body-centred cubic Ta; diamond) or, if that comes first, where the other element's vacancies cost nothing. Each method has its own limits, which are named as in r²SCAN. These are outer bounds, which ignore antisites, the host's other compounds and any that the guest would form. A relaxation volume is by how much the defect would swell the crystal at a fixed shape (which the bulk modulus also assumes), and directions are on the conventional cell's three axes.", "known_errors": "Against measurements, the main method's activation energies with equilibrium vacancies, taken at a pure element's chemical potential or midway between the two and not at these records' narrower limits, were 51% off on average (2.25 eV, and at worst 101% too high, for Mo in MoSi₂) for 10 cases in TiC, ZrC, NbC, NiAl, MoSi₂, TiSi₂, CoSi₂ and TiN, and 9 were too high. That misses our mark for the values. The other functionals erred alike. The cell's size and the search's limits explain a part. The rest, which wasn't tested, is probably that real samples are off stoichiometry, and diffuse by clusters of defects or along boundaries. So diffusion in a real film may be many decades faster. The barrier wasn't checked apart from the other terms. In tests, a final mesh 1.6 times as dense moved 9 barriers by 0.01 eV on average (0.4% of their size, and 0.03 eV at most), and 21 vacancies' formation energies by 0.03 eV on average (1.4% of their size, and 0.13 eV at most). Cells of twice the size moved 14 barriers by 0.09 eV on average (3.0% of their size, and 0.39 eV at most), and 12 vacancies' formation energies by 0.07 eV on average (2.3% of their size, and 0.29 eV at most). VASP in our DFT code's place moved 7 barriers by 0.01 eV on average (0.3% of their size, and 0.02 eV at most), and 4 vacancies' formation energies by 0.01 eV on average (0.3% of their size, and 0.02 eV at most). The search can miss a lower path or form. Of 53 routes that a test searched again, twice as hard and with other potentials, 4 ended with a saddle or a resting form over 0.1 eV lower, and 2 with one that much higher, by up to 23% of the barrier. Binding energies are less sure in proportion. The denser mesh moved 7 of them by 0.03 eV on average (9% of their size, and 0.06 eV at most), and the larger cells moved 10 by 0.04 eV (10%, and 0.14 eV at most).", "host": {"name": "Ta₂C", "structure": "anti-CdI₂ type", "space_group": "P-3m1 (164)", "r²SCAN lattice constants, Å": [3.11, 3.11, 4.942], "r²SCAN bulk modulus, GPa": 270, "supercell": "108 sites, at least 11.85 Å from their images", "formation energy, eV per atom": {"r²SCAN": -0.73, "PBEsol": -0.67, "RPBE": -0.66, "optB86b-vdW": -0.66}, "r²SCAN mean Bader charges, e": {"Ta": 1.0, "C": -2.01}, "r²SCAN chemical potentials, in eV from the pure elements'": {"Ta-rich": {"Ta": 0.0, "C": -2.19}, "C-rich": {"Ta": -1.1, "C": 0.0}}}, "values": {"migration barrier, eV": {"r²SCAN": 3.41, "PBEsol": 3.17, "RPBE": 3.19, "optB86b-vdW": 3.21}, "vacancy's formation energy, eV": {"against pure Ta": {"r²SCAN": 5.46, "PBEsol": 5.68, "RPBE": 5.16, "optB86b-vdW": 5.49}, "Ta-rich": {"r²SCAN": 5.46, "PBEsol": 5.68, "RPBE": 5.16, "optB86b-vdW": 5.49}, "C-rich": {"r²SCAN": 4.36, "PBEsol": 4.68, "RPBE": 4.17, "optB86b-vdW": 4.5}}, "activation energy with equilibrium vacancies, eV": {"Ta-rich": {"r²SCAN": 8.07, "PBEsol": 7.99, "RPBE": 7.5, "optB86b-vdW": 7.87}, "C-rich": {"r²SCAN": 6.97, "PBEsol": 6.99, "RPBE": 6.51, "optB86b-vdW": 6.88}}, "binding energy of the lowest pair, eV": {"r²SCAN": 0.79, "PBEsol": 0.87, "RPBE": 0.85, "optB86b-vdW": 0.83}, "activation energy at a fixed concentration of vacancies, eV": {"r²SCAN": 2.61, "PBEsol": 2.31, "RPBE": 2.34, "optB86b-vdW": 2.38}, "r²SCAN binding energy of a pair 5.39 Å apart, partly with the quicker settings, eV": 0.02, "the path's highest hop that moves the guest": {"in which": "the guest moves 3.22 Å", "its top over the lowest pair, eV": {"r²SCAN": 3.26, "PBEsol": 3.17, "RPBE": 3.19, "optB86b-vdW": 3.21}}, "directions": "That barrier is for travel within the (0 0 1) plane or any equivalent. A vacancy that goes further than 5.5 Å from the guest wasn't tried, and might open more directions at that barrier.", "migration barrier in all three dimensions (an upper bound), eV": {"r²SCAN": 3.62, "PBEsol": 3.61, "RPBE": 3.54, "optB86b-vdW": 3.46}, "agreement": "r²SCAN, PBEsol, RPBE and optB86b-vdW put the migration barrier from 3.17 to 3.41 eV, a spread of 7% of r²SCAN's value."}, "rates": {"about": "Each is log₁₀ of a rate in s⁻¹, as ν exp(−E/kT) with that functional's energy. ν is 15 THz, the frequency in a sine-shaped well of the limiting hop's r²SCAN height, length and mass. That leaves out the entropy and the number of equivalent hops, which can add two or more decades, and an error of 0.1 eV is 0.75 decades at 400 °C.", "one pair's passages over the highest saddle": {"100 °C": {"r²SCAN": -32.8, "PBEsol": -29.7, "RPBE": -29.9, "optB86b-vdW": -30.2}, "400 °C": {"r²SCAN": -12.3, "PBEsol": -10.6, "RPBE": -10.7, "optB86b-vdW": -10.9}, "800 °C": {"r²SCAN": -2.8, "PBEsol": -1.7, "RPBE": -1.8, "optB86b-vdW": -1.9}}}, "the lowest form, in r²SCAN": {"form": "The guest is on a site of Ta, 0.24 Å from its centre. Empty site: Ta (2.9 Å from the guest).", "guest's nearest atoms' distances, Å": {"C": [2.31, 2.4, 2.41], "Ta": [2.86, 2.86, 3.0, 3.0]}, "guest's moment, μB": 0.0, "relaxation volume, Å³": -3.0, "atoms around the guest (x y z from it, Å)": "C -1.51 -0.87 1.51; C 0.09 1.88 1.50; C 1.68 -0.86 1.50; Ta -1.46 1.00 -2.25; Ta 0.14 -1.76 -2.25; Ta -2.99 0.04 0.24; Ta -1.46 -2.61 0.24; Ta -1.42 2.70 0.23; Ta 1.63 -2.59 0.23; Ta -1.44 0.93 2.71; Ta 0.09 -1.71 2.71; Ta 1.61 2.78 0.25; Ta 3.21 0.00 0.25; Ta 1.61 0.93 2.70"}, "the highest saddle, in r²SCAN": {"on a hop in which": "an atom of C moves 2.3 Å", "that atom's nearest atoms' distances, Å": {"Ta": [1.99, 2.04]}, "guest's nearest atoms' distances, Å": {"C": [2.32, 2.35], "Ta": [2.85, 2.88, 2.92, 2.99]}, "guest's moment, μB": 0.0, "relaxation volume, Å³": -4.7, "atoms around the guest (x y z from it, Å)": "C -0.04 1.82 1.44; C -1.54 -0.97 1.48; Ta 1.57 0.83 -2.23; Ta -1.56 0.83 -2.27; Ta 0.01 -1.87 -2.24; Ta 1.53 2.55 0.24; Ta -1.54 2.61 0.16; Ta -3.04 -0.08 0.19; Ta 3.03 -0.06 0.28; Ta -1.50 -2.70 0.21; C 1.71 -0.62 2.53; Ta -1.47 0.84 2.64; Ta 1.57 -2.81 0.12; Ta 0.06 -1.82 2.68"}, "path": {"about": "Energies here are r²SCAN's with the quicker settings, over form A, which is the lowest with the final ones. These hops can be repeated without end, and each round advances the guest by 1.56 Å along [1 0 0] on average.", "forms": {"A": {"energy, eV": 0.0, "form": "The guest is on a site of Ta, 0.24 Å from its centre. Empty site: Ta (2.9 Å from the guest)."}, "B": {"energy, eV": 0.4, "form": "The guest is on a site of Ta, 0.18 Å from its centre. Empty or shared sites: C (2.3 Å from the guest), Ta (3.2 Å from the guest). An atom of C (4.1 Å from the guest) lies off the sites, 2.13 Å from an atom of Ta."}, "C": {"energy, eV": 1.32, "form": "The guest is on a site of Ta, 0.16 Å from its centre. Empty site: Ta (3.1 Å from the guest)."}, "D": {"energy, eV": 0.68, "form": "The guest is on a site of Ta, 0.19 Å from its centre. Empty or shared sites: C (2.3 Å from the guest), Ta (3.2 Å from the guest). An atom of C (4.2 Å from the guest) lies off the sites, 2.14 Å from an atom of Ta."}, "E": {"energy, eV": 0.8, "form": "The guest is on a site of Ta, 0.19 Å from its centre. Empty site: Ta (3.1 Å from the guest)."}}, "hops": [{"from": "B", "to": "C", "in which": "an atom of C moves 2.3 Å", "top, eV": 3.36}, {"from": "C", "to": "C", "in which": "the guest moves 3.22 Å", "top, eV": 3.23}, {"from": "C", "to": "B", "in which": "an atom of C moves 2.3 Å", "top, eV": 3.36}, {"from": "B", "to": "D", "in which": "an atom of Ta moves 3.09 Å", "top, eV": 3.33}, {"from": "D", "to": "E", "in which": "an atom of C moves 2.27 Å", "top, eV": 3.32}, {"from": "E", "to": "E", "in which": "the guest moves 3.13 Å", "top, eV": 1.5}, {"from": "E", "to": "D", "in which": "an atom of C moves 2.27 Å", "top, eV": 3.32}, {"from": "D", "to": "B", "in which": "an atom of Ta moves 3.09 Å", "top, eV": 3.33}]}, "run_times": ["r²SCAN relaxation of the perfect supercell, in our DFT code (108 atoms): 64 s on 16 vCPUs (AMD EPYC).", "r²SCAN single points at the full cutoff, on the fine mesh with a search for lower electronic states, and on the coarse mesh, in our DFT code, 2 runs (107 to 108 atoms): 641 to 657 s each on 16 vCPUs (AMD EPYC).", "single points in PBEsol, RPBE, optB86b-vdW, in our DFT code, 2 runs (107 to 108 atoms): 102 to 114 s each on 8 vCPUs (AMD EPYC).", "relaxations of a reference crystal or molecule in each functional, in our DFT code, 8 runs (1 to 8 atoms): 4 to 23 s each on 8 vCPUs (AMD EPYC).", "a search for forms and paths with the learned potential PET-OMat-S 1.0, which only proposes structures (107 atoms): 888 s on 8 vCPUs (AMD EPYC).", "a stretch of the search for the lowest path, which is many r²SCAN relaxations and elastic bands, in our DFT code, 2 runs (107 atoms): 160 to 176 s each on one H100.", "a search for forms and paths with the learned potential PET-MAD-S 1.6, which only proposes structures (107 atoms): 2,605 s on 8 vCPUs (AMD EPYC).", "r²SCAN single points at the full cutoff, on the fine mesh with a search for lower electronic states, and on the coarse mesh, in our DFT code, 7 runs (107 to 108 atoms): 27 to 38 s each on one H100.", "single points in PBEsol, RPBE, optB86b-vdW, in our DFT code, 2 runs (107 to 108 atoms): 16 to 30 s each on one H100.", "a search for single sites' forms with the learned potential PET-OMat-S 1.0, which only proposes structures, 2 runs (107 to 108 atoms): 44 to 214 s each on 4 vCPUs (Intel Xeon).", "r²SCAN relaxations of one site, in our DFT code, 2 runs (107 to 108 atoms): 81 to 220 s each on 8 vCPUs (AMD EPYC, AMD EPYC 9755)."]}